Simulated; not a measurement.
{"formula": "YCo2As2", "space_group": "P4/nmm", "property": "relaxed structure and formation energy", "method": {"name": "r²SCAN", "program": "our DFT code", "known_error": "On magnetic metals in our tests, it missed measured formation enthalpies by 0.08 eV per atom and volumes by 2% on average. Its competing phases and elements may have used any of our builds. Put on one zero, their energies agreed within 0.13 meV per atom in nine of ten, but about one magnetic run in fifty ended in another state."}, "notes": ["A learned potential took the relaxation's first steps, and DFT finished it. No distortion of lower symmetry was looked for, except any that an order of spins or orbitals brings, so the crystal may be unstable against one.", "The hull is built from a list of measured and predicted phases of these elements, in the same method. Most of those were relaxed by a learned potential and then loosely by DFT, which in a few left the potential's cell as it was.", "In our tests the cohesive energies of 22 transition metals missed by 0.4 eV per atom on average, and a compound carries its elements' errors in proportion.", "The states at the Fermi level are averaged over about 0.1 eV.", "A label such as Co1 counts that element's sites, in the structure's order.", "The formation energy is relative to hcp Y (ferromagnetic in r²SCAN, unlike the real metal; the moments lower that metal by about 40 meV per Y atom), ferromagnetic fcc Co (lower in r²SCAN than its usual form) and black As (not its usual form).", "r²SCAN puts the magnetic metals Cr, Fe and Co too low in energy beside many of their compounds, so one that has been made can seem unstable, most of all where that element is among its competing phases. In our tests, the formation energies of CoSb, Co₂P, Zr₂Co, HfCo₂, FeGe, FeSi and Cr₃Si lay about 0.1 to 0.2 eV per atom above measured ones, but those of Pt's alloys with Cr or Fe (CrPt₃, FePt, FePt₃ and Fe₃Pt) lay about as far below.", "r²SCAN can give a metal moments that are too large, or that the real one lacks, and can choose the wrong order."], "caution": "Some of these results are doubtful; see the notes after them.", "structure": {"origin_choice": 2, "cell": {"a": 4.093, "c": 9.243}, "sites": [["Y", "2c", 0.25, 0.25, 0.2519], ["Co", "2a", 0.75, 0.25, 0], ["Co", "2c", 0.25, 0.25, 0.6144], ["As", "2b", 0.75, 0.25, 0.5], ["As", "2c", 0.25, 0.25, 0.8667]], "relaxed_in": "r²SCAN", "before_relaxation": {"source": "a calculated one from the Alexandria database", "space_group": "P4/nmm", "origin_choice": 2, "cell": {"a": 4.08, "c": 9.46}, "sites": [["Y", "2c", 0.25, 0.25, 0.2511], ["Co", "2a", 0.75, 0.25, 0], ["Co", "2c", 0.25, 0.25, 0.6187], ["As", "2b", 0.75, 0.25, 0.5], ["As", "2c", 0.25, 0.25, 0.8644]]}}, "values": {"formation_energy_eV_per_atom": -0.693, "energy_above_hull_meV_per_atom": 116, "cohesive_energy_eV_per_atom": 4.56, "band_gap_eV": 0.0, "states_at_fermi_level_per_eV_per_atom": 0.46, "unenhanced_sommerfeld_coefficient_mJ_per_K2_per_mol_of_atoms": 1.09, "density_g_per_cm3": 7.65, "volume_Å3_per_atom": 15.48, "magnetic_order": "ferromagnetic", "kind_of_order_is_decided_in_this_method": false, "net_moment_μB_per_formula_unit": 0.83, "dimensions_of_bonding": 3, "is_polar": false, "nearest_neighbours_Å": {"Co–As": 2.3, "Y–As": 3.07}, "neighbours": {"Y": "8 As (4 at 3.07 and 4 at 3.09 Å) and 9 Co (4 at 3.10, 4 at 3.15 and 1 at 3.35 Å) [1 more As at 3.56 Å]", "Co1": "4 As at 2.39 Å, 4 Co at 2.89 Å and 4 Y at 3.10 Å [CoAs₄ tetrahedron, angles 105 to 118°]", "Co2": "5 As (4 at 2.30 and 1 at 2.33 Å) and 5 Y (4 at 3.15 and 1 at 3.35 Å) [distorted CoAs₅ square pyramid]", "As1": "4 Co at 2.30 Å and 4 Y at 3.07 Å", "As2": "5 Co (1 at 2.33 and 4 at 2.39 Å) and 4 Y at 3.09 Å"}, "lowest_mixture_of_other_formulas": [{"formula": "YAs", "space_group": "Fm-3m", "share_of_atoms": 0.4, "formation_energy_eV_per_atom": -1.816, "structure_is_from": "the Materials Project"}, {"formula": "CoAs2", "space_group": "P2_1/c", "share_of_atoms": 0.3, "formation_energy_eV_per_atom": -0.277, "structure_is_from": "the Materials Project"}, {"formula": "Co", "share_of_atoms": 0.3}], "energy_above_that_mixture_meV_per_atom": 116}, "repeats": [{"of": "relaxation and ground state", "report": ["VASP relaxed YCo₂As₂ again in r²SCAN, from our DFT code's structure but with its own starting spins, with VASP's own PAW files and energies of the elements. Our DFT code's values are in brackets.", "It has space group P4/nmm, with a = 4.089 Å (4.093 Å), c = 9.251 Å (9.243 Å), and no atom shifted by more than 0.005 Å within the cell.", "Formation energy: −0.697 eV per atom (−0.693).", "Volume: 15.47 Å³ per atom (15.48).", "Gap: 0.00 eV (0.00).", "Net moment: 0.81 μB per formula unit (0.83).", "Largest site moment: 0.95 μB (0.95).", "Magnetism: undecided, since the lowest states are too close to rank with confidence. One has opposed spins and no net moment, and the results here are for another, which is ferromagnetic, with a net moment of 0.81 μB per formula unit (μ₀M = 0.122 T). The moments within atomic spheres, whose radii are about 0.4 of each atom's shortest bond and so grow with it, are Co1 0.95, Co2 −0.06 μB.", "This is the lowest state found from ten collinear starts. On the structure relaxed from parallel spins, rougher runs with fewer k-points give the states these energies in meV per magnetic atom, by the share of Co1–Co1 pairs that are opposed: parallel, 0; none at 2.89 Å, none at 4.09 Å and all at 9.26 Å, +2.0; half at 2.89 Å, all at 4.09 Å and all at 9.26 Å, +28; half at 2.89 Å, all at 4.09 Å and none at 9.26 Å, +30; all at 2.89 Å, none at 4.09 Å and all at 9.26 Å, +114. With the full k-points, and relaxed only where that promised a gain, the best other state lies 0.6 meV per magnetic atom higher. The list leaves out further states, from +35 up. The atoms that count as magnetic here are half of the Co."], "run_times": {"this_calculation": ["The learned potential PET-OMat, finite-difference Hessian to precondition DFT's relaxation, 6 runs: from 7 s (10 atoms) to 12 s (20 atoms) on 4 vCPUs, summing to 52 s."]}}], "notes_on_the_results": {"notes": ["Through its 8 As, Y shares faces with 4 Y and 5 Co, edges with 4 Y and 4 Co, and corners with 4 Y and 12 Co. Through its 4 As, Co1 shares edges with 4 Y and 4 Co, and corners with 8 Y and 8 Co (Co–As–Co 118 to 121°). Through its 5 As, Co2 shares faces with 5 Y, edges with 4 Co, and corners with 4 Y and 8 Co (Co–As–Co 121 to 125°).", "Another structure of this formula, one built by analogy with a form of CeCo₂As₂, in space group I4/mmm, lies 13 meV per atom below the crystal. That structure has a formation energy of −0.707 eV per atom and 15.7 Å³ per atom, and is listed with 5 atoms in its primitive cell. On its own mesh of k-points, that structure's gap is zero in r²SCAN (a full calculation may find another magnetic order, and a gap that differs by about 1 eV).", "The magnetic order is undecided, since the lowest states are too close to rank with confidence."]}, "run_times": {"relaxation_and_ground_state": ["The learned potential PET-OMat, first guess at the structure, which DFT may not use (10 atoms): 9 s on 4 vCPUs (Intel Xeon).", "Our DFT code, r²SCAN single point, 10 runs: from 10 s (10 atoms, 196 k-points, light settings) to 36 s (10 atoms, 576 k-points, spin-polarised) on 4 vCPUs (AMD EPYC), summing to 3.2 min.", "Our DFT code, r²SCAN single point, 7 runs (spin-polarised): from 13 s (20 atoms, 100 k-points, light settings) to 41 s (40 atoms, 64 k-points, light settings) on 16 vCPUs, summing to 3.0 min.", "Our DFT code, r²SCAN relaxation, 2 runs (spin-polarised, 6 steps): 11 s (10 atoms, 256 k-points) and 45 s (20 atoms, 147 k-points) on 16 vCPUs.", "Our DFT code, r²SCAN single point with band energies (10 atoms, 576 k-points, bands at 148 k-points, spin-polarised): 17 s on 16 vCPUs (AMD EPYC).", "Together these used 81 vCPU-minutes."]}}